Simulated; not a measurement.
{"formula": "Nb3SBr7", "space_group": "P3m1", "property": "point defect", "of": {"defect": "Te on Br's site", "site": ["Br", "3d", 0.8308, 0.1692, 0.7324]}, "method": {"name": "HSE06 supercell at one k-point, with the atoms held where r²SCAN+rVV10 left them after a search in PBEsol, and corrected for its size", "program": "VASP 6.6.1, with our DFT code for the band gap and the permittivities, and pydefect 0.10.1 for the correction"}, "notes": ["Only the nearest neighbours are listed, so longer bonds may be left out."], "caution": "The crystal's structure or ground state is in some doubt; see the notes after the results.", "values": {"host_band_gap_eV": 1.6, "stable_charges": [0, -1], "transition_levels": [{"charges": "0/-1", "above_valence_band_eV": 1.01, "below_conduction_band_eV": 0.6}]}, "structure": {"cell": {"a": 7.114, "c": 6.32}, "sites": [["Nb", "3d", 0.1347, 0.8653, 0], ["S", "1a", 0, 0, 0.2729], ["Br", "1b", "1/3", "2/3", 0.7775], ["Br", "3d", 0.5017, 0.4983, 0.2283], ["Br", "3d", 0.8308, 0.1692, 0.7324]], "relaxed_in": "r²SCAN+rVV10", "starting_structure": "a calculated one from the Materials Project"}, "ground_state": {"method": "r²SCAN+rVV10", "program": "our DFT code", "energy_above_hull_meV_per_atom": 0, "magnetic_order": "none"}, "notes_on_the_results": {"notes": ["Charges from +1 to −1 were calculated, in a supercell of 55 atoms whose images lie 9.5 Å apart. There, at one mean-value k-point, away from Γ, VASP relaxed ten defect structures with PBEsol, and then, with r²SCAN+rVV10, the best at each charge that the defect held. A relaxation stops, often at its first step in the second functional, once it is predicted to gain under 4 meV more in the first or 8 meV in the second, and that gain is counted. One that runs out of steps may have up to 50 meV left. The size correction (after Kumagai and Oba) uses a static permittivity of 5.2 to 9.4 by axis. Of three sites it is on the one that is lowest at a charge of −1, by 0.22 and 0.31 eV in PBEsol. Its other charges were started only there, and on another site its levels may differ.", "VASP then ran HSE06 on three of the defect's structures and on the perfect cell, with the atoms held. Those are the states that were stable in r²SCAN or might become so, and the hybrid hasn't tested any other charge. The valence-band top is the perfect cell's highest level, moved by r²SCAN's step from its k-point to the true top, and the gap of 1.6 eV is HSE06's by our DFT code.", "As the Fermi level rises through the gap, the defect's charge goes from 0 to −1. (0/−1) lies 1.01 eV above the valence-band top and 0.60 eV below the conduction-band bottom. No positive state was found to be stable in the gap (though the crossing (+1/0) lies only 0.04 eV inside the valence band).", "Counting from the valence-band top, the study from r²SCAN+rVV10's energies, in the same gap, has (+1/0) at 0.15 eV; (0/−1) at 1.00 eV.", "At a charge of −1, it has 2 Nb at 2.64 Å, where Br had 2 Nb at 2.55 Å. At a charge of 0, with one unpaired electron and 82% of the atoms' spin on two Nb, it has 2 Nb at 2.65 Å, where Br had 2 Nb at 2.55 Å.", "The remaining notes are on the crystal's structure and ground state.", "At its size, the gap in r²SCAN+rVV10 is typically 20 to 40% too narrow, by our tests, and can be under half the real one."], "on_the_method": {"known_error": "Only two deep acceptors' levels were checked, which were 0.06 and 0.13 eV deeper than measured."}}, "run_times": {"this_property": ["Our DFT code, r²SCAN single point, 2 runs (11 atoms): 9 s (48 k-points) and 15 s (162 k-points) on 4 vCPUs (AMD EPYC).", "Our DFT code, r²SCAN single point with band energies (11 atoms, 5×5×5 k-mesh, bands at 75 k-points): 10 s on 16 vCPUs (AMD EPYC).", "Our DFT code, r²SCAN single point with band energies (11 atoms, 5×5×5 k-mesh, bands at 29 k-points): 16 s on 4 vCPUs (AMD EPYC).", "Our DFT code, HSE06 single point with band energies (11 atoms, 80 k-points, bands at 1 k-point): 41 s on 16 vCPUs (AMD EPYC).", "Our DFT code, r²SCAN single point with band energies (11 atoms, 80 k-points, bands at 4 k-points): 9 s on 4 vCPUs (AMD EPYC).", "Our DFT code, r²SCAN DFPT Γ-point phonons, permittivity and Born charges with their ground state (11 atoms, 5×5×5 k-mesh, further k-points of its own for the field's response): 40 s on 16 vCPUs (AMD EPYC).", "pydefect, finite-size charge corrections, 12 runs: 2 to 3 s each on 4 vCPUs (AMD EPYC), summing to 28 s.", "Its runs, timed or not, include those on the perfect crystal, and the semilocal search for the defect's structures."]}}